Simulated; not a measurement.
{"material": "amorphous Ta₀.₉Zr₀.₁O₂.₄₅ on GaP", "family": "amorphous insulators on silicon, germanium and other cubic channels", "design": {"channel": "GaP", "host": "Ta", "guest": "Zr", "share": 0.1, "nitrogen": 0}, "what": "one periodic stack of amorphous Ta₀.₉Zr₀.₁O₂.₄₅ and GaP(001), with two interfaces", "formula": "Ga48Ta30Zr3O93P40", "method": "A stack is periodic, with two abrupt interfaces on GaP(001), and has no native oxide, interlayer, hydrogen or fixed charge. Both of the channel's faces end in Ga. The insulator has just enough extra anions to take the electrons of the faces' cut bonds. The insulator was melted and quenched between the faces by the learned potential PET-MAD, with every mass set to 25 u, under restraints that keep the channel whole, its back bonds free of anions, the anions apart and the film unpolarised. Then r²SCAN relaxed it for up to about eight steps at one k-point, with the channel's inner planes held, and lined up the two sides by the potentials at their atoms. The insulator's edges are medians over 6 cells of the glass alone, which PET-MAD quenched and r²SCAN relaxed. They are from PBE0 with 1/ε∞ of exact exchange, in one snapshot of PET-MAD's zero-point and 300 K vibrations. The channel's edges are HSE06's at r²SCAN's lattice, with the valence edge raised as spin–orbit coupling raises r²SCAN's. The code is our DFT code, but for the channel's lattice and spin–orbit shift and the glass's ε∞, which are VASP's.", "check_against_measurements": {"summary": "This method failed its check, against internal photoemission from one group on 12 channels and photoemission from seven groups on silicon. Between channels, a change in the insulator's conduction edge over the channel's valence edge was 0.68 eV off (root mean square), where 0.5 was allowed and predicting no change gives 0.70. A change of insulator was 0.69 eV off for electrons, against 0.64, and 0.87 for holes, against 0.92. Without silica, both were about twice as far off as predicting no change. Against internal photoemission, the conduction edges of insulators other than silica lay 0.5 eV too low on silicon, on average, and 0.5 eV too high on germanium. Barriers for holes were 0.7 eV too high on average, and Al₂O₃'s and HfO₂'s on silicon 0.9 to 2.3 eV too high. Nine of the alloy channels weren't compared, SiGe among them. The channel's gap, which the barrier for electrons subtracts, is unchecked, as are the density, the permittivity and the bonds.", "properties": {}}, "caveats": ["The potential feels no long-range field, and it sets where the ions near the interface end up, and so the interface's dipole. Melting eight pairs again in r²SCAN moved their mean barriers by up to 0.7 eV, and the standard errors leave that out.", "A stack has a gap if r²SCAN gives it over 0.3 eV at its one k-point. The others are averaged in, and the mean is unsound if they are the majority.", "By our own rule, a cell is partly crystallised if its cations' strongest Bragg peak is over half a perfect crystal's. Glassy ones have 0.15 to 0.4 of it, and some lie between.", "The hybrid's gaps of these glasses can miss those of real films by about 2 eV either way. Silica's is 9.9 eV against a measured 8.9 (Afanas'ev and Stesmans, 2000)."], "this_stack": {"electron_barrier_ev": 0.561, "hole_barrier_ev": 2.828, "r2scan_gap_at_one_k_point_ev": 1.88}, "mean_of_all_stacks": {"electron_barrier_ev": 0.647, "hole_barrier_ev": 2.74, "percent_with_a_gap": 100.0}, "partly_crystallised": false, "strongest_bragg_peak_of_the_cations": 0.29, "mean_atom_of_the_channel_faces": {"bonds_to_insulator_anions": 2.188, "bonds_to_insulator_cations": 0.062, "bonds_along_the_face": 0.0, "share_with_under_four_bonds": 0.0}, "largest_force_left_ev_angstrom": 0.079, "quench_ps": 13.8, "structure_from_learned_potential": {"lattice_angstrom": [[10.9, 0.0, 0.0], [0.0, 10.9, 0.0], [0.0, 0.0, 31.499]], "sites_fractional": [["Ga", 0.0126, 0.0118, 0.4248], ["Ga", 0.2757, 0.2365, 0.4409], ["Ga", 0.9938, 0.475, 0.435], ["Ga", 0.2838, 0.7822, 0.438], ["Ga", 0.492, 0.9865, 0.4253], ["Ga", 0.7731, 0.2537, 0.4321], ["Ga", 0.4894, 0.4671, 0.4383], ["Ga", 0.7914, 0.78, 0.4353], ["P", 0.1396, 0.3675, 0.3947], ["P", 0.3719, 0.1213, 0.3862], ["P", 0.1382, 0.8741, 0.3897], ["P", 0.3801, 0.6202, 0.3968], ["P", 0.6316, 0.3712, 0.3923], ["P", 0.8762, 0.1248, 0.3841], ["P", 0.6398, 0.8715, 0.3903], ["P", 0.8825, 0.6224, 0.3936], ["Ga", 0.008, 0.2552, 0.347], ["Ga", 0.2496, 0.0002, 0.3442], ["Ga", 0.0042, 0.7495, 0.3479], ["Ga", 0.2531, 0.5011, 0.3498], ["Ga", 0.5019, 0.2502, 0.3472], ["Ga", 0.7496, 0.9996, 0.3444], ["Ga", 0.5034, 0.7442, 0.3495], ["Ga", 0.7513, 0.5024, 0.3481], ["P", 0.125, 0.125, 0.3028], ["P", 0.375, 0.375, 0.3028], ["P", 0.125, 0.625, 0.3028], ["P", 0.375, 0.875, 0.3028], ["P", 0.625, 0.125, 0.3028], ["P", 0.875, 0.375, 0.3028], ["P", 0.625, 0.625, 0.3028], ["P", 0.875, 0.875, 0.3028], ["Ga", 0.0, 0.0, 0.2595], ["Ga", 0.25, 0.25, 0.2595], ["Ga", 0.0, 0.5, 0.2595], ["Ga", 0.25, 0.75, 0.2595], ["Ga", 0.5, 0.0, 0.2595], ["Ga", 0.75, 0.25, 0.2595], ["Ga", 0.5, 0.5, 0.2595], ["Ga", 0.75, 0.75, 0.2595], ["P", 0.125, 0.375, 0.2163], ["P", 0.375, 0.125, 0.2163], ["P", 0.125, 0.875, 0.2163], ["P", 0.375, 0.625, 0.2163], ["P", 0.625, 0.375, 0.2163], ["P", 0.875, 0.125, 0.2163], ["P", 0.625, 0.875, 0.2163], ["P", 0.875, 0.625, 0.2163], ["Ga", 0.0, 0.25, 0.173], ["Ga", 0.25, 0.0, 0.173], ["Ga", 0.0, 0.75, 0.173], ["Ga", 0.25, 0.5, 0.173], ["Ga", 0.5, 0.25, 0.173], ["Ga", 0.75, 0.0, 0.173], ["Ga", 0.5, 0.75, 0.173], ["Ga", 0.75, 0.5, 0.173], ["P", 0.125, 0.125, 0.1298], ["P", 0.375, 0.375, 0.1298], ["P", 0.125, 0.625, 0.1298], ["P", 0.375, 0.875, 0.1298], ["P", 0.625, 0.125, 0.1298], ["P", 0.875, 0.375, 0.1298], ["P", 0.625, 0.625, 0.1298], ["P", 0.875, 0.875, 0.1298], ["Ga", 0.005, 0.9965, 0.0858], ["Ga", 0.2497, 0.249, 0.0855], ["Ga", 0.0009, 0.5024, 0.0857], ["Ga", 0.2489, 0.7477, 0.0853], ["Ga", 0.5041, 0.9971, 0.0857], ["Ga", 0.7523, 0.2445, 0.0876], ["Ga", 0.496, 0.5038, 0.0858], ["Ga", 0.7516, 0.7465, 0.086], ["P", 0.1235, 0.3751, 0.0431], ["P", 0.3789, 0.1228, 0.0415], ["P", 0.1205, 0.8652, 0.0402], ["P", 0.3696, 0.6235, 0.0407], ["P", 0.6245, 0.3707, 0.0458], ["P", 0.8743, 0.1181, 0.0445], ["P", 0.6265, 0.8675, 0.0424], ["P", 0.8806, 0.6304, 0.0409], ["Ga", 0.9784, 0.2647, 0.005], ["Ga", 0.2674, 0.9764, 0.0039], ["Ga", 0.999, 0.7456, 0.9878], ["Ga", 0.2412, 0.4968, 0.9962], ["Ga", 0.4923, 0.2651, 0.0009], ["Ga", 0.7714, 0.9738, 0.0014], ["Ga", 0.4875, 0.7582, 0.9993], ["Ga", 0.7629, 0.4844, 0.0075], ["Ta", 0.6961, 0.7015, 0.6175], ["O", 0.071, 0.1447, 0.4583], ["Zr", 0.8761, 0.8587, 0.9015], ["O", 0.0997, 0.2293, 0.7186], ["O", 0.61, 0.8526, 0.6133], ["O", 0.9605, 0.0377, 0.5247], ["Zr", 0.909, 0.4027, 0.5906], ["Ta", 0.6209, 0.6148, 0.9058], ["O", 0.7308, 0.8496, 0.7325], ["O", 0.9444, 0.9091, 0.7553], ["O", 0.688, 0.0584, 0.9612], ["O", 0.7532, 0.4072, 0.5572], ["O", 0.2892, 0.2239, 0.6643], ["O", 0.7165, 0.9788, 0.8752], ["O", 0.4867, 0.4755, 0.8997], ["Ta", 0.8353, 0.4182, 0.9161], ["O", 0.5567, 0.4537, 0.8014], ["O", 0.5766, 0.522, 0.4862], ["O", 0.9949, 0.5547, 0.5758], ["O", 0.2466, 0.7405, 0.9142], ["O", 0.9025, 0.84, 0.8375], ["Ta", 0.3693, 0.3416, 0.9202], ["O", 0.2351, 0.4318, 0.6244], ["O", 0.0286, 0.5648, 0.6578], ["O", 0.5433, 0.6344, 0.8465], ["O", 0.9827, 0.0593, 0.6747], ["O", 0.7473, 0.5043, 0.8749], ["Ta", 0.8829, 0.8777, 0.5191], ["O", 0.9152, 0.9019, 0.4564], ["Ta", 0.8273, 0.8059, 0.7866], ["O", 0.9915, 0.1565, 0.786], ["Ta", 0.4617, 0.2225, 0.6674], ["O", 0.1216, 0.6135, 0.9752], ["O", 0.9042, 0.3453, 0.4568], ["O", 0.5412, 0.0574, 0.5488], ["Ta", 0.6524, 0.0203, 0.5943], ["O", 0.4716, 0.5002, 0.5828], ["O", 0.3886, 0.8815, 0.9734], ["Ta", 0.4761, 0.1691, 0.5063], ["O", 0.2452, 0.1439, 0.805], ["O", 0.0936, 0.7768, 0.6669], ["O", 0.6035, 0.6377, 0.6669], ["Ta", 0.3141, 0.5572, 0.5981], ["O", 0.2601, 0.5717, 0.8637], ["O", 0.351, 0.3418, 0.8565], ["O", 0.5208, 0.3861, 0.6716], ["O", 0.5285, 0.1456, 0.6222], ["O", 0.6335, 0.0241, 0.7829], ["O", 0.6632, 0.6354, 0.5662], ["O", 0.3115, 0.1508, 0.4942], ["O", 0.9987, 0.7297, 0.9258], ["Ta", 0.0236, 0.6949, 0.6186], ["O", 0.8588, 0.7609, 0.6205], ["O", 0.7628, 0.9353, 0.5576], ["O", 0.256, 0.5372, 0.5397], ["O", 0.2363, 0.4609, 0.9333], ["O", 0.1215, 0.4236, 0.8015], ["O", 0.7274, 0.7439, 0.9012], ["Ta", 0.836, 0.1456, 0.6617], ["O", 0.1697, 0.987, 0.7507], ["O", 0.182, 0.6934, 0.5898], ["Zr", 0.6569, 0.1393, 0.9087], ["O", 0.7942, 0.2594, 0.8998], ["O", 0.7048, 0.0212, 0.6594], ["O", 0.7161, 0.5178, 0.9512], ["O", 0.7878, 0.1435, 0.6027], ["O", 0.5219, 0.1343, 0.7118], ["Ta", 0.2529, 0.9529, 0.8058], ["O", 0.3276, 0.554, 0.7912], ["O", 0.9865, 0.2985, 0.5457], ["O", 0.5224, 0.2483, 0.9413], ["O", 0.0464, 0.1962, 0.9579], ["O", 0.4688, 0.8742, 0.8819], ["O", 0.7865, 0.1707, 0.4845], ["O", 0.2943, 0.7112, 0.7174], ["O", 0.2055, 0.9907, 0.9483], ["O", 0.5069, 0.8846, 0.6982], ["O", 0.1869, 0.4673, 0.7054], ["O", 0.4166, 0.9345, 0.8012], ["O", 0.0671, 0.6459, 0.7559], ["Ta", 0.4574, 0.7256, 0.6948], ["O", 0.9857, 0.0096, 0.9001], ["Ta", 0.1637, 0.6062, 0.8103], ["O", 0.534, 0.3114, 0.5341], ["O", 0.8648, 0.3696, 0.9794], ["Ta", 0.4182, 0.4917, 0.8383], ["Ta", 0.6328, 0.6077, 0.7888], ["O", 0.3757, 0.3787, 0.9837], ["Ta", 0.681, 0.4573, 0.6801], ["O", 0.2801, 0.1976, 0.919], ["Ta", 0.1252, 0.5956, 0.91], ["Ta", 0.653, 0.998, 0.7241], ["Ta", 0.9507, 0.1961, 0.4994], ["Ta", 0.1407, 0.6397, 0.704], ["O", 0.0388, 0.5467, 0.4857], ["O", 0.5596, 0.1097, 0.46], ["O", 0.8017, 0.1019, 0.7229], ["O", 0.2003, 0.7414, 0.4875], ["Ta", 0.5744, 0.9606, 0.8377], ["O", 0.4061, 0.3348, 0.4599], ["O", 0.6626, 0.798, 0.81], ["O", 0.875, 0.8706, 0.972], ["O", 0.3764, 0.6646, 0.6424], ["O", 0.53, 0.6807, 0.9505], ["O", 0.5295, 0.1101, 0.861], ["O", 0.695, 0.5015, 0.7349], ["Ta", 0.3232, 0.8846, 0.9131], ["Ta", 0.1138, 0.1151, 0.9136], ["O", 0.9985, 0.7745, 0.5465], ["O", 0.0827, 0.2319, 0.8675], ["Ta", 0.0166, 0.054, 0.7364], ["O", 0.3991, 0.8853, 0.4564], ["O", 0.7796, 0.5255, 0.635], ["Ta", 0.1446, 0.326, 0.6733], ["O", 0.2045, 0.7866, 0.8084], ["O", 0.9972, 0.4656, 0.9102], ["O", 0.7634, 0.3045, 0.6749], ["O", 0.0488, 0.628, 0.8537], ["O", 0.7744, 0.764, 0.4929], ["Ta", 0.1219, 0.6398, 0.5245], ["O", 0.5266, 0.6683, 0.7475], ["Ta", 0.6004, 0.4719, 0.5415], ["O", 0.8108, 0.6356, 0.7845], ["O", 0.994, 0.3005, 0.6412], ["O", 0.2335, 0.9767, 0.8682], ["Ta", 0.1174, 0.2529, 0.8109]]}, "structure_after_r2scan": {"lattice_angstrom": [[10.9, 0.0, 0.0], [0.0, 10.9, 0.0], [0.0, 0.0, 31.499]], "sites_fractional": [["Ga", 0.0098, 0.0063, 0.4202], ["Ga", 0.2608, 0.232, 0.4386], ["Ga", 0.9915, 0.479, 0.4346], ["Ga", 0.2812, 0.7859, 0.4358], ["Ga", 0.4885, 0.9915, 0.4264], ["Ga", 0.7685, 0.2509, 0.4299], ["Ga", 0.4825, 0.4686, 0.4391], ["Ga", 0.7784, 0.7869, 0.4326], ["P", 0.1371, 0.3732, 0.3935], ["P", 0.3685, 0.1223, 0.3856], ["P", 0.1377, 0.8718, 0.3869], ["P", 0.3772, 0.621, 0.3965], ["P", 0.627, 0.3729, 0.3929], ["P", 0.8742, 0.1261, 0.3817], ["P", 0.6319, 0.8769, 0.3885], ["P", 0.8769, 0.6253, 0.3943], ["Ga", 0.0084, 0.2574, 0.3462], ["Ga", 0.2497, 0.0002, 0.3431], ["Ga", 0.0009, 0.747, 0.3472], ["Ga", 0.253, 0.5026, 0.3488], ["Ga", 0.5007, 0.2502, 0.3471], ["Ga", 0.7479, 0.9988, 0.3432], ["Ga", 0.5006, 0.7447, 0.3488], ["Ga", 0.75, 0.5017, 0.3482], ["P", 0.125, 0.125, 0.3028], ["P", 0.375, 0.375, 0.3028], ["P", 0.125, 0.625, 0.3028], ["P", 0.375, 0.875, 0.3028], ["P", 0.625, 0.125, 0.3028], ["P", 0.875, 0.375, 0.3028], ["P", 0.625, 0.625, 0.3028], ["P", 0.875, 0.875, 0.3028], ["Ga", 0.0, 0.0, 0.2595], ["Ga", 0.25, 0.25, 0.2595], ["Ga", 0.0, 0.5, 0.2595], ["Ga", 0.25, 0.75, 0.2595], ["Ga", 0.5, 0.0, 0.2595], ["Ga", 0.75, 0.25, 0.2595], ["Ga", 0.5, 0.5, 0.2595], ["Ga", 0.75, 0.75, 0.2595], ["P", 0.125, 0.375, 0.2163], ["P", 0.375, 0.125, 0.2163], ["P", 0.125, 0.875, 0.2163], ["P", 0.375, 0.625, 0.2163], ["P", 0.625, 0.375, 0.2163], ["P", 0.875, 0.125, 0.2163], ["P", 0.625, 0.875, 0.2163], ["P", 0.875, 0.625, 0.2163], ["Ga", 0.0, 0.25, 0.173], ["Ga", 0.25, 0.0, 0.173], ["Ga", 0.0, 0.75, 0.173], ["Ga", 0.25, 0.5, 0.173], ["Ga", 0.5, 0.25, 0.173], ["Ga", 0.75, 0.0, 0.173], ["Ga", 0.5, 0.75, 0.173], ["Ga", 0.75, 0.5, 0.173], ["P", 0.125, 0.125, 0.1298], ["P", 0.375, 0.375, 0.1298], ["P", 0.125, 0.625, 0.1298], ["P", 0.375, 0.875, 0.1298], ["P", 0.625, 0.125, 0.1298], ["P", 0.875, 0.375, 0.1298], ["P", 0.625, 0.625, 0.1298], ["P", 0.875, 0.875, 0.1298], ["Ga", 0.001, 0.0003, 0.0863], ["Ga", 0.2471, 0.2522, 0.0861], ["Ga", 0.9978, 0.5053, 0.0863], ["Ga", 0.2464, 0.7502, 0.0858], ["Ga", 0.5014, 0.9992, 0.086], ["Ga", 0.7484, 0.2485, 0.0879], ["Ga", 0.4937, 0.5059, 0.0862], ["Ga", 0.748, 0.7505, 0.0862], ["P", 0.1206, 0.3795, 0.0435], ["P", 0.3771, 0.1283, 0.0422], ["P", 0.1166, 0.8693, 0.0411], ["P", 0.3662, 0.6261, 0.041], ["P", 0.6204, 0.3741, 0.0453], ["P", 0.8702, 0.1235, 0.0448], ["P", 0.6214, 0.8701, 0.0419], ["P", 0.8769, 0.6345, 0.0415], ["Ga", 0.9717, 0.2731, 0.0059], ["Ga", 0.2635, 0.983, 0.006], ["Ga", 0.9923, 0.7538, 0.9897], ["Ga", 0.2356, 0.5029, 0.9965], ["Ga", 0.4867, 0.2703, 0.0004], ["Ga", 0.7632, 0.9829, 0.002], ["Ga", 0.4808, 0.7612, 0.9985], ["Ga", 0.7566, 0.4916, 0.0075], ["Ta", 0.6851, 0.7306, 0.6174], ["O", 0.0827, 0.1452, 0.4497], ["Zr", 0.8671, 0.867, 0.904], ["O", 0.0714, 0.2602, 0.7148], ["O", 0.6057, 0.8854, 0.6118], ["O", 0.9724, 0.0353, 0.5167], ["Zr", 0.8871, 0.354, 0.583], ["Ta", 0.6132, 0.6235, 0.905], ["O", 0.7235, 0.8844, 0.7308], ["O", 0.9241, 0.9594, 0.7648], ["O", 0.6835, 0.0695, 0.9611], ["O", 0.7252, 0.4149, 0.5611], ["O", 0.2756, 0.2568, 0.6641], ["O", 0.7038, 0.9945, 0.8745], ["O", 0.4794, 0.4745, 0.8958], ["Ta", 0.8312, 0.4304, 0.9163], ["O", 0.5381, 0.4755, 0.7992], ["O", 0.5608, 0.5331, 0.4874], ["O", 0.9523, 0.5226, 0.5842], ["O", 0.2371, 0.7579, 0.9165], ["O", 0.8831, 0.8468, 0.8397], ["Ta", 0.3612, 0.3503, 0.92], ["O", 0.2158, 0.4512, 0.6202], ["O", 0.0257, 0.5251, 0.6686], ["O", 0.5331, 0.6502, 0.847], ["O", 0.9672, 0.0743, 0.681], ["O", 0.7413, 0.5175, 0.8753], ["Ta", 0.8632, 0.8929, 0.5147], ["O", 0.9037, 0.9042, 0.4515], ["Ta", 0.8082, 0.8359, 0.7875], ["O", 0.0092, 0.1992, 0.7895], ["Ta", 0.4486, 0.2513, 0.6659], ["O", 0.117, 0.6221, 0.976], ["O", 0.9036, 0.3432, 0.453], ["O", 0.5374, 0.083, 0.5482], ["Ta", 0.648, 0.0515, 0.5931], ["O", 0.4505, 0.5187, 0.5845], ["O", 0.3852, 0.8909, 0.9746], ["Ta", 0.4624, 0.1865, 0.5034], ["O", 0.2489, 0.1618, 0.8082], ["O", 0.0507, 0.7479, 0.6705], ["O", 0.5824, 0.6631, 0.6649], ["Ta", 0.2928, 0.5835, 0.5977], ["O", 0.2548, 0.5942, 0.8655], ["O", 0.317, 0.3619, 0.8535], ["O", 0.5177, 0.411, 0.6692], ["O", 0.5186, 0.172, 0.6216], ["O", 0.6203, 0.0493, 0.7823], ["O", 0.6465, 0.6505, 0.5694], ["O", 0.3012, 0.1509, 0.4931], ["O", 0.9899, 0.7396, 0.9283], ["Ta", 0.9737, 0.6508, 0.6251], ["O", 0.8526, 0.7768, 0.6124], ["O", 0.7629, 0.9717, 0.5569], ["O", 0.2605, 0.589, 0.5379], ["O", 0.2311, 0.4712, 0.9332], ["O", 0.116, 0.451, 0.8061], ["O", 0.7137, 0.7571, 0.9041], ["Ta", 0.8356, 0.1769, 0.6644], ["O", 0.1617, 0.0142, 0.7523], ["O", 0.1221, 0.6811, 0.5914], ["Zr", 0.6534, 0.1532, 0.909], ["O", 0.7906, 0.2721, 0.8998], ["O", 0.7017, 0.0545, 0.6584], ["O", 0.7081, 0.527, 0.9512], ["O", 0.7846, 0.1819, 0.6025], ["O", 0.5072, 0.1604, 0.7103], ["Ta", 0.2439, 0.9777, 0.8078], ["O", 0.3174, 0.5847, 0.792], ["O", 0.9928, 0.2904, 0.538], ["O", 0.5149, 0.2567, 0.9409], ["O", 0.0434, 0.2016, 0.9601], ["O", 0.4593, 0.898, 0.882], ["O", 0.7927, 0.1623, 0.481], ["O", 0.2793, 0.7375, 0.7165], ["O", 0.2011, 0.0036, 0.9507], ["O", 0.4943, 0.9099, 0.6969], ["O", 0.2112, 0.479, 0.7077], ["O", 0.4058, 0.9515, 0.8017], ["O", 0.058, 0.6537, 0.7587], ["Ta", 0.4402, 0.7534, 0.693], ["O", 0.9751, 0.0192, 0.9016], ["Ta", 0.1536, 0.6344, 0.8127], ["O", 0.5079, 0.3296, 0.5343], ["O", 0.8617, 0.3804, 0.9791], ["Ta", 0.4032, 0.5079, 0.8373], ["Ta", 0.6151, 0.6318, 0.7875], ["O", 0.3675, 0.382, 0.9827], ["Ta", 0.6742, 0.4888, 0.6807], ["O", 0.2752, 0.2059, 0.917], ["Ta", 0.1204, 0.6097, 0.9117], ["Ta", 0.6424, 0.0327, 0.7229], ["Ta", 0.9597, 0.1913, 0.4912], ["Ta", 0.1358, 0.6398, 0.7075], ["O", 0.0385, 0.5435, 0.4869], ["O", 0.5538, 0.1195, 0.4598], ["O", 0.781, 0.1465, 0.7238], ["O", 0.1773, 0.7595, 0.4818], ["Ta", 0.561, 0.9856, 0.8374], ["O", 0.3972, 0.3327, 0.4584], ["O", 0.6434, 0.823, 0.8091], ["O", 0.8668, 0.8787, 0.9733], ["O", 0.3524, 0.6975, 0.6397], ["O", 0.5125, 0.6815, 0.9487], ["O", 0.5234, 0.1369, 0.8605], ["O", 0.6777, 0.5231, 0.736], ["Ta", 0.3167, 0.9001, 0.9153], ["Ta", 0.1059, 0.1223, 0.9149], ["O", 0.9686, 0.772, 0.5342], ["O", 0.0727, 0.2491, 0.8726], ["Ta", 0.0127, 0.0896, 0.7413], ["O", 0.3965, 0.8858, 0.4561], ["O", 0.7873, 0.5858, 0.6465], ["Ta", 0.1284, 0.3595, 0.6721], ["O", 0.1885, 0.8118, 0.8088], ["O", 0.9922, 0.48, 0.9097], ["O", 0.763, 0.3425, 0.6732], ["O", 0.0419, 0.6533, 0.857], ["O", 0.7408, 0.794, 0.4895], ["Ta", 0.1068, 0.6611, 0.521], ["O", 0.5118, 0.6948, 0.7463], ["Ta", 0.577, 0.4865, 0.5435], ["O", 0.7916, 0.6657, 0.7813], ["O", 0.9781, 0.2944, 0.6377], ["O", 0.2217, 0.9929, 0.8705], ["Ta", 0.1339, 0.285, 0.8198]]}, "definitions": "The barrier for holes is the channel's valence edge less the insulator's, and that for electrons is the insulator's conduction edge less the channel's. By our own rule, the glass's valence edge passes over one filled level for every 20 anions, which in oxides usually puts it 0.2 to 0.7 eV under the highest, and with nitrogen can put it further. Its conduction edge passes over up to as many empty levels that are spread over fewer than ten atoms.", "run_times": ["r²SCAN and HSE06 on the channel's crystal in our DFT code (8 atoms): 15 s on 16 vCPUs (AMD EPYC).", "melt, quench and vibrations of the glass with PET-MAD, 6 runs (100 atoms): 765 to 1,054 s each on 4 vCPUs (Intel Xeon).", "r²SCAN relaxation of the glass in our DFT code, 6 runs (100 atoms): 142 to 385 s each on 16 vCPUs (AMD EPYC, Intel Xeon).", "levels of the glass in our DFT code, once with HSE06 and twice with dielectric-dependent PBE0, 6 runs (100 atoms): 244 to 753 s each on 16 vCPUs (AMD EPYC, Intel Xeon).", "melt and quench of the insulator on the channel with PET-MAD, 10 runs (214 atoms): 816 to 1,119 s each on 16 vCPUs (AMD EPYC, Intel Xeon).", "r²SCAN relaxation of the stack in our DFT code, 10 runs (214 atoms): 151 to 403 s each on 16 vCPUs (AMD EPYC, Intel Xeon)."]}